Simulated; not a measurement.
{"formula": "Nb2Ru5AlSi2", "space_group": "P4/mbm", "property": "Bader charges", "method": {"name": "r²SCAN, with Bader's analysis of the density", "program": "our DFT code", "known_error": "In our tests on over 100 crystals, our DFT code's and VASP's mean charges of an element differed by 0.01 e in the median, and by about 0.3 e at most, in perchlorates, where our DFT code's match a calculation with all the electrons."}, "notes": ["Sites are numbered by element in the order of the structure's list, and are given only where an element's atoms differ by 0.05 e or more.", "A Bader charge is not an oxidation state: in a salt it's usually smaller, and in an alloy it also counts how the atoms share the space.", "Our own script averages the atoms' charges, and gives any maximum of the density on a bond between two like atoms of a non-metal or metalloid to those atoms.", "Electrons between the atoms, as in an electride, count as an atom's unless the density has a maximum there."], "structure": {"cell": {"a": 9.635, "c": 3.078}, "sites": [["Nb", "4g", 0.1744, 0.6744, 0], ["Ru", "2c", 0, 0.5, 0.5], ["Ru", "8j", 0.0642, 0.2054, 0.5], ["Al", "2a", 0, 0, 0], ["Si", "4g", 0.3708, 0.8708, 0]], "relaxed_in": "r²SCAN", "starting_structure": "a calculated one from the Alexandria database"}, "values": {"mean_charges_e": {"Nb": 1.31, "Ru": -1.29, "Al": 1.95, "Si": 0.94}, "charges_of_unlike_sites_e": {"Ru1": -1.17, "Ru2": -1.32}, "mean_basin_volumes_Å3": {"Nb": 13.9, "Ru": 18.5, "Al": 5.6, "Si": 8.5}}, "ground_state": {"method": "r²SCAN", "program": "our DFT code", "energy_above_hull_meV_per_atom": 83, "magnetic_order": "none"}, "run_times": {"this_property": ["Our DFT code, r²SCAN single point with Bader charges (20 atoms, 324 k-points): 35 s on 16 vCPUs (Intel Xeon)."]}}